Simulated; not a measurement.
{"formula": "C8H10Cu2F4N4O2", "space_group": "P2_1/c", "property": "effective masses", "method": {"name": "r²SCAN+rVV10 without spin–orbit coupling or phonons, as the bare bands' conductivity masses, averaged over each edge's carriers at 300 K", "program": "The DFT code and BoltzTraP2 26.3.1"}, "notes": ["A carrier's mass is the harmonic mean over directions.", "The distance to the next band is the least at one k-point, among the states within 0.1 eV of the edge.", "The moments are held in their order, which a real crystal may have lost at 300 K. Another order, even of nearly the same energy, can halve or double a heavy mass.", "Values are capped at 50 mₑ. A heavier mass is only rough, and the interpolation's noise can make it far too light.", "Coordinates of k are in the reciprocal axes of the conventional cell.", "The remaining notes are on the crystal's structure and ground state.", "r²SCAN binds monovalent Cu in oxides too weakly against divalent Cu and the metal, by about 0.1 eV for each Cu atom in our test against measurement. So it makes Cu₂O unstable against CuO and Cu, though the real one is stable.", "Without a U, the gap in r²SCAN+rVV10 of a compound with moments on an open d shell can be several times too narrow.", "r²SCAN+rVV10 can choose the wrong magnetic order, or give one to a crystal that really has none."], "caution": "Some of these results are doubtful; see the notes after them.", "structure": {"cell": {"a": 7.935, "b": 7.521, "c": 10.134, "beta": 116.3}, "sites": [["Cu", "4e", 0.1141, 0.0986, 0.4183], ["C", "4e", 0.2826, 0.5617, 0.6827], ["C", "4e", 0.3912, 0.1149, 0.7297], ["C", "4e", 0.4312, 0.6099, 0.653], ["C", "4e", 0.4856, 0.524, 0.9247], ["O", "4e", 0.1053, 0.6287, 0.2725], ["N", "4e", 0.3112, 0.5168, 0.8183], ["N", "4e", 0.3639, 0.072, 0.5935], ["H", "4e", 0.0777, 0.7209, 0.3308], ["H", "4e", 0.1263, 0.5149, 0.3284], ["H", "4e", 0.1386, 0.5599, 0.5982], ["H", "4e", 0.2677, 0.1539, 0.7421], ["H", "4e", 0.4089, 0.642, 0.5424], ["F", "4e", 0.0381, 0.6427, 0.9315], ["F", "4e", 0.1714, 0.1557, 0.9183]], "relaxed_in": "r²SCAN+rVV10", "starting_structure": "a measured one from the Crystallography Open Database"}, "values": {"electron_mass_mₑ": 13, "electron_masses_by_direction_mₑ": {"along [101]": 12, "along b": 13, "at 15° from [10−1]": 14}, "electron_density_of_states_mass_mₑ": 8.7, "effective_density_of_conduction_states_at_300_K_per_cm3": 6.4e+20, "conduction_bottom_at": "Γ", "distance_to_the_next_conduction_band_of_its_spin_eV": 0.0, "hole_mass_mₑ": 6.9, "hole_masses_by_direction_mₑ": {"along a": 2.3, "normal to the ab plane": "over 50", "along b": "over 50"}, "hole_density_of_states_mass_mₑ": 11, "effective_density_of_valence_states_at_300_K_per_cm3": 8.8e+20, "valence_top_at": "zone-boundary point k = (0, 0, 0.5)", "distance_to_the_next_valence_band_of_its_spin_eV": 0.19}, "ground_state": {"method": "r²SCAN+rVV10", "program": "dft", "energy_above_hull_meV_per_atom": 200, "magnetic_order": "antiferromagnetic"}, "notes_on_the_results": {"notes": ["The valence band comes within 0.02 eV of its top at Γ too.", "Holes, whose edge lies at the zone-boundary point k = (0, 0, 0.5): 2.29 mₑ along a, 1900 normal to the ab plane and 5900 along b, with a harmonic mean of 6.85. Their band comes within 0.02 eV of that edge at Γ, where the gap counts as direct. Their density-of-states mass, with all bands and valleys, is 10.7 mₑ. At the edge's own wavevector, the next band of its spin lies 0.36 eV lower. Among the states within 0.1 eV of the edge, that vertical distance falls to about 0.19 eV.", "The gap of these bands, 1.37 eV, is well under HSE06's, 3.46, but HSE06 can overstate the gaps of such compounds, so either may be the nearer.", "The remaining notes are on the crystal's structure and ground state.", "Its volume ends 5% smaller than in the measured structure from which it began. The calculation leaves out thermal and zero-point expansion."], "on_the_method": {"known_error": "We have no test on magnets or on bands as narrow as its electrons' and holes', whose masses depend strongly on the functional, and whose real carriers often hop as small polarons."}}, "run_times": {"this_property": ["r²SCAN+rVV10 single point with band energies, 5 runs (60 atoms, 72 k-points, spin-polarised): from 41 s (bands at 50 k-points) to 2.5 min (bands at 320 k-points) on 16 vCPUs (AMD EPYC), summing to 7.7 min.", "BoltzTraP2, band interpolation and Boltzmann transport (60 atoms, 12 bands, 362 irreducible k-points): 6 s on 4 vCPUs (Intel Xeon).", "Together these used 2.1 vCPU-hours."]}}